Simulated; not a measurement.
{"formula": "Sc3Ni2Cu", "space_group": "P4/mmm", "property": "electric field gradients and quadrupole couplings", "method": {"name": "r²SCAN", "program": "dft", "known_error": "In our tests on 74 crystals, 83 quadrupole couplings of various elements lay typically 10% from the measured ones, and within 25% four times in five, though small ones can be far off."}, "notes": ["The gradients are for atoms at rest. Vzz is the tensor's principal value of largest size. A coupling is the size of eQVzz/h, for the isotope's tabulated quadrupole moment Q (Stone, IAEA, INDC(NDS)-0833, 2021). A site's number counts its element's sites in the structure's order."], "caution": "Some of these results are doubtful; see the notes after them.", "values": {"sites": {"Sc1": {"Vzz_1e21_V_per_m2": 0.46, "asymmetry": 0.0, "isotope": "45Sc", "quadrupole_coupling_size_MHz": 2.43, "highest_NQR_line_MHz": 0.52}, "Sc2": {"Vzz_1e21_V_per_m2": -0.36, "asymmetry": 0.0, "isotope": "45Sc", "quadrupole_coupling_size_MHz": 1.91, "highest_NQR_line_MHz": 0.409}, "Ni": {"Vzz_1e21_V_per_m2": null}, "Cu": {"Vzz_1e21_V_per_m2": -0.1, "asymmetry": 0.0, "Vzz_axis": "along c", "isotope": "63Cu", "quadrupole_coupling_size_MHz": 0.553, "highest_NQR_line_MHz": 0.277}}}, "structure": {"cell": {"a": 3.168, "c": 9.579}, "sites": [["Sc", "1a", 0, 0, 0], ["Sc", "2g", 0, 0, 0.3254], ["Ni", "2h", 0.5, 0.5, 0.1625], ["Cu", "1d", 0.5, 0.5, 0.5]], "relaxed_in": "r²SCAN", "starting_structure": "a calculated one from the Alexandria database"}, "ground_state": {"method": "r²SCAN", "program": "dft", "energy_above_hull_meV_per_atom": 0, "magnetic_order": "none"}, "notes_on_the_results": {"notes": ["In 10²¹ V/m², Vzz comes out as −0.19 (asymmetry 0.00) at Ni. That isn't given as a value, since it changes much with the k-points.", "At Cu, a coarser mesh of k-points changes the gradient by 16%.", "By Löwdin's projections, Cu's d orbitals hold 9.69 electrons, and dxy + dx²−y² − (dxz + dyz)/2 − dz² is −0.01, with z along the axis of Vzz. These counts move charge from anions to cations, so they compare only between sites with like neighbours, and to about 0.03 electron. A positive imbalance makes Vzz more positive, but uneven p orbitals, which aren't counted, often outweigh it.", "At Sc1 and Sc2, a coarser mesh of k-points may change the gradient by up to a quarter, or by 0.04 × 10²¹ V/m² where it is small."]}, "run_times": {"this_property": ["r²SCAN single point with electric field gradients (6 atoms, 3,888 k-points): 12 s on 16 vCPUs (AMD EPYC).", "r²SCAN single point with electric field gradients (6 atoms, 1,960 k-points): 23 s on 4 vCPUs (AMD EPYC).", "r²SCAN single point (6 atoms, 968 k-points): 16 s on 4 vCPUs (AMD EPYC).", "Together these used 5.8 vCPU-minutes."]}}